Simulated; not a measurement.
{"material": "amorphous Zn₀.₉Hf₀.₁O₀.₆₇N₀.₂₉ on GaN", "family": "amorphous insulators on GaN and silicon carbide", "design": {"channel": "GaN", "host": "Zn", "guest": "Hf", "share": 0.1, "nitrogen": 0.3}, "what": "one cell of amorphous Zn₀.₉Hf₀.₁O₀.₆₇N₀.₂₉", "formula": "Hf7Zn63N20O47", "method": "Quenched from the melt with the learned potential PET-MAD, which also gave the vibrations, and relaxed with its cell in r²SCAN (our DFT code). The gap with vibrations is from one snapshot, so its difference from the gap at rest is noisy. A gap is at Γ. It passes over one filled level for every 20 anions, and up to as many empty ones that are spread over fewer than ten atoms. The optical permittivity is from r²SCAN in VASP.", "check_against_measurements": {"summary": "Barriers for holes were compared with 18 photoemission values from three groups, mostly of simple oxides on GaN. A change of insulator within one group's values was 0.63 eV off, against 1.03 eV for predicting no change, but among the metal oxides alone it was hardly better than predicting no change. Barriers for electrons failed the same check (1.6 eV off, no better than no change), and oxynitrides, the interface's own dipole and the other properties are unchecked.", "properties": {"barrier for holes": {"bar": "missed, with an error in a change of 0.63 eV, where 0.5 was allowed and predicting no change gives 1.03", "least_change_taken_as_resolved": "0.65 eV"}}, "failed": {"barrier for electrons": "an error in a change of 1.63 eV, against a bar of 0.50 and 1.60 for predicting no change"}}, "known_limit": "Against 12 measured cases on GaN and SiC, ten of this method's conduction edges were within about 0.8 eV, as often high as low. MgO's was about 3 eV too low, and that of an oxide of Al and Ti 1.5 eV too high. So a change in the barrier for electrons between insulators was no better than predicting none.", "caveats": ["By our own rule, a cell is partly crystallised if its cations' strongest Bragg peak is over half a perfect crystal's. Glassy ones have 0.15 to 0.4 of it, and some lie between.", "The hybrid's gaps of these glasses can miss those of real films by about 2 eV either way. Silica's is 9.9 eV against a measured 8.9 (Afanas'ev and Stesmans, 2000), and MgO's barriers on GaN are 2.3 eV for holes and 0.1 for electrons, against a measured 1.2 and 2.8 (Supardan and colleagues, 2019)."], "quench_ps": 15.3, "partly_crystallised": false, "density_g_cm3": 5.791, "optical_permittivity_zz": 4.865, "gap_ev": {"r2scan": 1.277, "hse06": 2.247, "dielectric_dependent_pbe0": 2.603, "dielectric_dependent_pbe0_with_vibrations": 2.526}, "cations": {"Hf": {"anions_around": 5.571, "median_bond_angstrom": 2.084}, "Zn": {"anions_around": 3.444, "median_bond_angstrom": 1.966}}, "largest_force_left_ev_angstrom": 0.045, "structure_from_learned_potential": {"lattice_angstrom": [[12.248, 0.0, 0.0], [0.0, 12.248, 0.0], [0.0, 0.0, 12.248]], "sites_fractional": [["O", 0.4037, 0.6136, 0.7827], ["Zn", 0.4187, 0.4768, 0.8568], ["O", 0.244, 0.0445, 0.5865], ["O", 0.0451, 0.0434, 0.2783], ["Zn", 0.5723, 0.8449, 0.6069], ["O", 0.8993, 0.2894, 0.6899], ["Zn", 0.3149, 0.5829, 0.398], ["Zn", 0.4271, 0.6024, 0.6154], ["Zn", 0.063, 0.3687, 0.7258], ["O", 0.434, 0.8677, 0.2156], ["Zn", 0.808, 0.2917, 0.0946], ["N", 0.5396, 0.9782, 0.6799], ["N", 0.8782, 0.7949, 0.791], ["O", 0.7481, 0.9387, 0.9603], ["Zn", 0.4235, 0.5652, 0.1827], ["O", 0.3129, 0.4926, 0.2709], ["Zn", 0.7102, 0.0973, 0.2507], ["Zn", 0.4524, 0.8102, 0.4314], ["Zn", 0.8165, 0.833, 0.0939], ["O", 0.4106, 0.9651, 0.4613], ["Hf", 0.0517, 0.7645, 0.0615], ["O", 0.3524, 0.342, 0.7847], ["Hf", 0.9804, 0.1382, 0.7082], ["Zn", 0.0192, 0.8789, 0.2934], ["Zn", 0.8427, 0.7735, 0.6482], ["N", 0.6159, 0.8409, 0.4193], ["Zn", 0.3135, 0.3361, 0.2781], ["O", 0.7025, 0.4593, 0.6551], ["Zn", 0.9529, 0.0505, 0.1414], ["O", 0.2145, 0.2182, 0.223], ["N", 0.9651, 0.341, 0.0933], ["N", 0.8223, 0.6567, 0.5462], ["Zn", 0.6988, 0.4722, 0.8168], ["Zn", 0.9624, 0.5949, 0.5459], ["O", 0.4794, 0.8878, 0.9477], ["Zn", 0.5964, 0.2732, 0.9171], ["Zn", 0.3772, 0.9074, 0.0613], ["Zn", 0.0354, 0.7723, 0.7796], ["Zn", 0.348, 0.1335, 0.9554], ["Zn", 0.0806, 0.9868, 0.9419], ["Zn", 0.0031, 0.9085, 0.5459], ["Zn", 0.8228, 0.9373, 0.8176], ["O", 0.6089, 0.2273, 0.7592], ["Zn", 0.3988, 0.3742, 0.4951], ["Zn", 0.2535, 0.2124, 0.7826], ["Zn", 0.7468, 0.0875, 0.9935], ["O", 0.9581, 0.8895, 0.1346], ["Zn", 0.6585, 0.3922, 0.5223], ["O", 0.6435, 0.6754, 0.9158], ["O", 0.0948, 0.8347, 0.9193], ["N", 0.5558, 0.0929, 0.2803], ["Zn", 0.9641, 0.3601, 0.4996], ["O", 0.0749, 0.0212, 0.7838], ["O", 0.2576, 0.2951, 0.4329], ["O", 0.2181, 0.232, 0.9437], ["Zn", 0.4255, 0.005, 0.3056], ["N", 0.5715, 0.5268, 0.1588], ["Zn", 0.2715, 0.6976, 0.7804], ["Zn", 0.6504, 0.0785, 0.7227], ["Zn", 0.5395, 0.222, 0.3647], ["Zn", 0.4475, 0.9358, 0.8038], ["Zn", 0.9977, 0.4962, 0.1037], ["O", 0.7254, 0.6183, 0.3353], ["Zn", 0.8061, 0.4842, 0.3215], ["O", 0.1296, 0.641, 0.7708], ["O", 0.1137, 0.8398, 0.6451], ["O", 0.4578, 0.3023, 0.2133], ["O", 0.2657, 0.9772, 0.2968], ["Zn", 0.244, 0.2056, 0.561], ["O", 0.3488, 0.0678, 0.0996], ["Zn", 0.6602, 0.6502, 0.1948], ["O", 0.112, 0.7441, 0.2272], ["Zn", 0.951, 0.1026, 0.3941], ["Zn", 0.0214, 0.6428, 0.3178], ["O", 0.3197, 0.8425, 0.7554], ["N", 0.981, 0.2625, 0.3805], ["N", 0.0248, 0.4601, 0.6037], ["Zn", 0.471, 0.2694, 0.7146], ["O", 0.5726, 0.4402, 0.894], ["Hf", 0.2112, 0.9574, 0.7178], ["O", 0.8409, 0.5286, 0.8235], ["Zn", 0.1797, 0.7564, 0.4943], ["O", 0.9832, 0.0711, 0.5545], ["N", 0.7767, 0.0988, 0.4115], ["N", 0.7411, 0.2392, 0.9609], ["O", 0.9649, 0.1936, 0.8669], ["O", 0.806, 0.3941, 0.4586], ["N", 0.3274, 0.5107, 0.5417], ["Zn", 0.8034, 0.2312, 0.8162], ["O", 0.0935, 0.6278, 0.4638], ["Zn", 0.6169, 0.8315, 0.9967], ["O", 0.4059, 0.2142, 0.5837], ["Zn", 0.2484, 0.386, 0.9215], ["N", 0.094, 0.5989, 0.0399], ["Zn", 0.0835, 0.5553, 0.8905], ["Zn", 0.5877, 0.4077, 0.2651], ["Zn", 0.243, 0.572, 0.0695], ["O", 0.3152, 0.0631, 0.8144], ["N", 0.8116, 0.0716, 0.7276], ["O", 0.8996, 0.712, 0.0238], ["Hf", 0.7786, 0.7508, 0.4156], ["O", 0.9545, 0.5098, 0.2641], ["O", 0.4727, 0.2233, 0.0003], ["O", 0.2159, 0.8931, 0.1057], ["O", 0.8124, 0.1147, 0.1435], ["N", 0.3143, 0.7431, 0.4023], ["Zn", 0.5506, 0.6837, 0.7933], ["Zn", 0.5859, 0.8478, 0.2542], ["O", 0.9126, 0.7662, 0.334], ["Hf", 0.2725, 0.7993, 0.2399], ["O", 0.1327, 0.2287, 0.6801], ["Zn", 0.4842, 0.1533, 0.1463], ["O", 0.0945, 0.3967, 0.8756], ["Hf", 0.0546, 0.2473, 0.9836], ["Zn", 0.686, 0.6089, 0.6056], ["Zn", 0.8131, 0.0433, 0.5653], ["N", 0.6741, 0.7958, 0.1415], ["N", 0.0755, 0.0935, 0.0505], ["N", 0.5446, 0.3623, 0.4236], ["Zn", 0.1318, 0.2439, 0.3546], ["Zn", 0.4231, 0.3613, 0.0718], ["Zn", 0.9705, 0.3385, 0.2467], ["N", 0.3467, 0.4744, 0.003], ["Zn", 0.6618, 0.9894, 0.4168], ["N", 0.5583, 0.6916, 0.6343], ["Zn", 0.4408, 0.0588, 0.5839], ["Zn", 0.5943, 0.5534, 0.0083], ["Zn", 0.8688, 0.4502, 0.6863], ["O", 0.8414, 0.8854, 0.5288], ["Hf", 0.1934, 0.0628, 0.1723], ["Zn", 0.7903, 0.2571, 0.3781], ["O", 0.3295, 0.6846, 0.1418], ["Zn", 0.2425, 0.9653, 0.4504], ["Zn", 0.8265, 0.6769, 0.886], ["Zn", 0.1733, 0.5084, 0.5666], ["O", 0.7451, 0.3426, 0.2432], ["O", 0.1058, 0.8832, 0.4303]]}, "structure_after_r2scan": {"lattice_angstrom": [[11.924, -0.174, -0.064], [-0.174, 12.251, -0.153], [-0.064, -0.153, 12.568]], "sites_fractional": [["O", 0.3949, 0.6119, 0.7889], ["Zn", 0.42, 0.4744, 0.8565], ["O", 0.253, 0.0405, 0.5881], ["O", 0.043, 0.0446, 0.2766], ["Zn", 0.5506, 0.8442, 0.6462], ["O", 0.9016, 0.2911, 0.7018], ["Zn", 0.3153, 0.5866, 0.403], ["Zn", 0.4223, 0.6023, 0.6262], ["Zn", 0.0673, 0.3686, 0.7248], ["O", 0.4343, 0.8713, 0.2089], ["Zn", 0.8106, 0.294, 0.0995], ["N", 0.5261, 0.9852, 0.6911], ["N", 0.8697, 0.7987, 0.7859], ["O", 0.7234, 0.9532, 0.9369], ["Zn", 0.4196, 0.5568, 0.1869], ["O", 0.3159, 0.4889, 0.2833], ["Zn", 0.7113, 0.1004, 0.248], ["Zn", 0.4613, 0.813, 0.4341], ["Zn", 0.8254, 0.8075, 0.1239], ["O", 0.4211, 0.9705, 0.4575], ["Hf", 0.0617, 0.7681, 0.0575], ["O", 0.3564, 0.3422, 0.7822], ["Hf", 0.9764, 0.1362, 0.7083], ["Zn", 0.0225, 0.8781, 0.2921], ["Zn", 0.8415, 0.7798, 0.6425], ["N", 0.6199, 0.8362, 0.4003], ["Zn", 0.315, 0.3336, 0.2823], ["O", 0.7077, 0.4666, 0.6614], ["Zn", 0.9494, 0.0458, 0.1373], ["O", 0.2181, 0.212, 0.2235], ["N", 0.9751, 0.3395, 0.0962], ["N", 0.8214, 0.6572, 0.5426], ["Zn", 0.7135, 0.4792, 0.8224], ["Zn", 0.9631, 0.594, 0.5466], ["O", 0.474, 0.8748, 0.9477], ["Zn", 0.5958, 0.2792, 0.9185], ["Zn", 0.3748, 0.9027, 0.0602], ["Zn", 0.0294, 0.7704, 0.779], ["Zn", 0.3427, 0.136, 0.9599], ["Zn", 0.0778, 0.989, 0.931], ["Zn", 0.0041, 0.9142, 0.5428], ["Zn", 0.8127, 0.9401, 0.8093], ["O", 0.6157, 0.2327, 0.7649], ["Zn", 0.4014, 0.3741, 0.4933], ["Zn", 0.256, 0.2135, 0.7874], ["Zn", 0.7412, 0.0955, 0.9869], ["O", 0.9633, 0.886, 0.1383], ["Zn", 0.664, 0.4005, 0.5245], ["O", 0.6492, 0.67, 0.9164], ["O", 0.0958, 0.8359, 0.9156], ["N", 0.5543, 0.1002, 0.2753], ["Zn", 0.9747, 0.3619, 0.4932], ["O", 0.0717, 0.0168, 0.7764], ["O", 0.2595, 0.2845, 0.4345], ["O", 0.2182, 0.2378, 0.9428], ["Zn", 0.4295, 0.0045, 0.305], ["N", 0.5694, 0.5158, 0.1534], ["Zn", 0.2597, 0.6954, 0.7888], ["Zn", 0.6493, 0.0828, 0.7263], ["Zn", 0.543, 0.2243, 0.3656], ["Zn", 0.4407, 0.9424, 0.8175], ["Zn", 0.0092, 0.4963, 0.1042], ["O", 0.7217, 0.6122, 0.3328], ["Zn", 0.8094, 0.4828, 0.3227], ["O", 0.1139, 0.6367, 0.7754], ["O", 0.11, 0.8365, 0.6381], ["O", 0.4563, 0.3046, 0.2111], ["O", 0.2653, 0.9748, 0.295], ["Zn", 0.2464, 0.2061, 0.5658], ["O", 0.3464, 0.0638, 0.0948], ["Zn", 0.659, 0.6432, 0.1942], ["O", 0.1117, 0.741, 0.2274], ["Zn", 0.9508, 0.1, 0.3943], ["Zn", 0.023, 0.6436, 0.3181], ["O", 0.3157, 0.8384, 0.7549], ["N", 0.9804, 0.2627, 0.3761], ["N", 0.0263, 0.459, 0.6045], ["Zn", 0.4785, 0.2751, 0.7124], ["O", 0.5804, 0.4433, 0.8908], ["Hf", 0.2118, 0.9544, 0.7145], ["O", 0.8656, 0.5321, 0.8264], ["Zn", 0.1782, 0.76, 0.4953], ["O", 0.9847, 0.0758, 0.5524], ["N", 0.7771, 0.0992, 0.4091], ["N", 0.7449, 0.2486, 0.9638], ["O", 0.9619, 0.1801, 0.868], ["O", 0.8118, 0.3984, 0.4588], ["N", 0.3298, 0.5109, 0.5402], ["Zn", 0.8081, 0.2456, 0.8238], ["O", 0.0934, 0.6257, 0.4613], ["Zn", 0.6239, 0.8374, 0.9953], ["O", 0.4133, 0.2184, 0.5832], ["Zn", 0.2371, 0.397, 0.9243], ["N", 0.0926, 0.6023, 0.0276], ["Zn", 0.0344, 0.551, 0.8846], ["Zn", 0.5894, 0.4053, 0.2643], ["Zn", 0.2466, 0.5811, 0.0516], ["O", 0.31, 0.062, 0.8206], ["N", 0.8102, 0.0682, 0.7165], ["O", 0.9008, 0.7138, 0.0207], ["Hf", 0.7756, 0.7485, 0.4144], ["O", 0.9582, 0.5085, 0.2599], ["O", 0.4742, 0.2255, 0.0038], ["O", 0.2124, 0.8813, 0.1066], ["O", 0.8083, 0.1117, 0.1369], ["N", 0.3162, 0.7467, 0.4034], ["Zn", 0.543, 0.6838, 0.8062], ["Zn", 0.5866, 0.8411, 0.2457], ["O", 0.906, 0.7664, 0.3252], ["Hf", 0.276, 0.7953, 0.2432], ["O", 0.1367, 0.2284, 0.6817], ["Zn", 0.4809, 0.1568, 0.1464], ["O", 0.0847, 0.3934, 0.8747], ["Hf", 0.0532, 0.2416, 0.9836], ["Zn", 0.6868, 0.6164, 0.6142], ["Zn", 0.8089, 0.0439, 0.5597], ["N", 0.6716, 0.7861, 0.1337], ["N", 0.0766, 0.0886, 0.0479], ["N", 0.5494, 0.366, 0.4226], ["Zn", 0.1329, 0.2298, 0.3523], ["Zn", 0.4292, 0.366, 0.073], ["Zn", 0.9799, 0.3397, 0.2464], ["N", 0.3518, 0.4757, 0.0015], ["Zn", 0.6623, 0.9857, 0.409], ["N", 0.5561, 0.6939, 0.6494], ["Zn", 0.4374, 0.0605, 0.5861], ["Zn", 0.5936, 0.5527, 0.0092], ["Zn", 0.8737, 0.451, 0.6821], ["O", 0.8396, 0.885, 0.5242], ["Hf", 0.1923, 0.0576, 0.1721], ["Zn", 0.7954, 0.2583, 0.3785], ["O", 0.332, 0.6789, 0.1484], ["Zn", 0.2489, 0.9665, 0.4476], ["Zn", 0.8217, 0.6901, 0.8874], ["Zn", 0.1755, 0.5063, 0.5677], ["O", 0.7479, 0.3389, 0.2453], ["O", 0.1058, 0.8856, 0.4288]]}, "run_times": ["r²SCAN and HSE06 on the channel's crystal in our DFT code (4 atoms): 11 s on 16 vCPUs (Intel Xeon).", "melt, quench and vibrations of the glass with PET-MAD, 6 runs (137 atoms): 4,224 to 4,928 s each on 4 vCPUs (AMD EPYC).", "r²SCAN relaxation of the glass in our DFT code, 6 runs (137 atoms): 368 to 1,154 s each on 16 vCPUs (AMD EPYC, Intel Xeon).", "levels of the glass in our DFT code, once with HSE06 and twice with dielectric-dependent PBE0, 6 runs (137 atoms): 830 to 1,463 s each on 16 vCPUs (AMD EPYC, Intel Xeon).", "melt and quench of the insulator on the channel with PET-MAD, 10 runs (325 atoms): 1,208 to 3,700 s each on 16 vCPUs (AMD EPYC).", "r²SCAN relaxation of the stack in our DFT code, 10 runs (415 atoms): 531 to 834 s each on 16 vCPUs (AMD EPYC)."]}